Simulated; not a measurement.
{"formula": "C4H13N3NiO6V2", "space_group": "P-1", "property": "one free layer's structure and bands, and the energy to peel it off the crystal", "method": {"name": "r²SCAN+rVV10, with HSE06 for the gap that is marked so", "program": "dft", "known_error": "Layers with moments or a Hubbard U are all but untested against measurement, and in our tests of r²SCAN+rVV10 on others its exfoliation energies lay within the wide scatter of measurements for three crystals and 35% under the one measurement for a fourth, the gaps of 11 monolayers were on average a fifth narrower than tunnelling spectra give on a substrate (which itself narrows them), and the ionisation energies of three dichalcogenides were within 0.15 eV of the usual values on a substrate, so that with the narrow gaps their affinities came out 0.4 to 0.6 eV too large, while wide-gap BN's ionisation energy was 1.5 eV too small. Those tests were all without HSE06."}, "notes": ["Here k is in the reciprocal vectors of the layer's cell.", "The layer's values leave out spin–orbit coupling.", "The free layer keeps the order of spins that it has within the crystal, and no other was tried.", "The shortest contact between the crystal's layers is H–H.", "The layer was relaxed with about 14 Å of vacuum between its images, keeping its symmetry, and wasn't tested for distortions or unstable vibrations. Its cell is converged to about 0.3% by its stress, with any steps made between relaxations in fixed cells.", "The space group and the ground state are the bulk crystal's, as are the sizes of the errors in the later notes, though their warnings about the method hold for the layer too.", "The remaining notes are on the crystal's structure and ground state.", "Without a U, the gap in r²SCAN+rVV10 of a compound with moments on an open d shell can be several times too narrow.", "r²SCAN+rVV10 can choose the wrong magnetic order, or give one to a crystal that really has none."], "caution": "Some of these results are doubtful; see the notes after them.", "values": {"exfoliation_energy_meV_per_Å2": 14.2, "exfoliation_energy_meV_per_atom": 14, "layer_band_gap_eV": 1.75, "layer_gap_is_direct": null, "layer_least_direct_gap_within_one_spin_eV": 1.76, "layer_least_direct_gap_at": "k = (0.5, −0.5)", "layer_band_gap_hse06_eV": 3.17, "layer_ionisation_energy_eV": 4.6, "layer_electron_affinity_eV": 2.85, "layer_magnetic_order": "ferromagnetic", "layer_net_moment_μB_per_formula_unit": 2.0, "layer_thickness_between_outermost_nuclei_Å": 10.07, "layer_strain_when_freed_percent": {"least": -1.3, "greatest": 1.7}, "layer_spacing_in_the_crystal_Å": 9.5, "shortest_contact_between_layers_Å": 2.03}, "structure": {"free_layer": {"layer_group_in_its_standard_setting": "p-1", "cell": {"a": 7.17, "b": 8.102, "gamma": 99.05}, "columns": ["element", "x", "y", "height_Å", "moment_within_its_sphere_μB"], "atoms": [["N", 0.0326, 0.9538, -3.35, 0.03], ["N", 0.8793, 0.6626, -2.028, 0.03], ["N", 0.737, 0.0092, -1.754, 0.03], ["N", 0.263, 0.9908, 1.754, 0.03], ["N", 0.1207, 0.3373, 2.028, 0.03], ["N", 0.9674, 0.0462, 3.35, 0.03], ["H", 0.0693, 0.8, -5.035, 0.0], ["H", 0.9244, 0.1062, -4.804, 0.0], ["H", 0.7705, 0.9236, -4.32, 0.0], ["H", 0.7804, 0.6604, -3.982, 0.0], ["H", 0.956, 0.5336, -3.759, 0.0], ["H", 0.2051, 0.7734, -3.596, 0.0], ["H", 0.1515, 0.0416, -3.371, 0.0], ["H", 0.6604, 0.1686, -3.3, 0.0], ["H", 0.8845, 0.2293, -2.551, 0.0], ["H", 0.626, 0.9192, -1.993, 0.0], ["H", 0.7384, 0.6265, -1.867, 0.0], ["H", 0.9516, 0.5852, -1.507, 0.0], ["H", 0.7019, 0.072, -0.933, 0.0], ["H", 0.2981, 0.928, 0.933, 0.0], ["H", 0.0484, 0.4148, 1.507, 0.0], ["H", 0.2616, 0.3735, 1.867, 0.0], ["H", 0.374, 0.0808, 1.993, 0.0], ["H", 0.1155, 0.7707, 2.551, 0.0], ["H", 0.3396, 0.8314, 3.3, 0.0], ["H", 0.8485, 0.9584, 3.371, 0.0], ["H", 0.7949, 0.2266, 3.596, 0.0], ["H", 0.044, 0.4664, 3.759, 0.0], ["H", 0.2196, 0.3396, 3.982, 0.0], ["H", 0.2295, 0.0764, 4.32, 0.0], ["H", 0.0756, 0.8938, 4.804, 0.0], ["H", 0.9307, 0.2, 5.035, 0.0], ["Ni", 0.974, 0.9048, -1.348, 1.57], ["Ni", 0.026, 0.0952, 1.348, 1.57], ["V", 0.2706, 0.2842, -1.257, 0.03], ["V", 0.3555, 0.6796, -0.957, 0.03], ["V", 0.6445, 0.3204, 0.957, 0.03], ["V", 0.7294, 0.7158, 1.257, 0.03], ["C", 0.8756, 0.026, -3.953, 0.0], ["C", 0.0666, 0.7952, -3.938, 0.0], ["C", 0.914, 0.6531, -3.482, 0.0], ["C", 0.7843, 0.1221, -2.896, 0.0], ["C", 0.2157, 0.8779, 2.896, 0.0], ["C", 0.086, 0.3469, 3.482, 0.0], ["C", 0.9334, 0.2048, 3.938, 0.0], ["C", 0.1244, 0.974, 3.953, 0.0], ["O", 0.2873, 0.2548, -2.846, 0.01], ["O", 0.4857, 0.6869, -2.299, 0.0], ["O", 0.2255, 0.8309, -1.011, 0.02], ["O", 0.1998, 0.4829, -0.9, 0.0], ["O", 0.1025, 0.1348, -0.622, 0.05], ["O", 0.4971, 0.2882, -0.499, 0.0], ["O", 0.5029, 0.7118, 0.499, 0.0], ["O", 0.8975, 0.8652, 0.622, 0.05], ["O", 0.8003, 0.5171, 0.9, 0.0], ["O", 0.7745, 0.1691, 1.011, 0.02], ["O", 0.5143, 0.3131, 2.299, 0.0], ["O", 0.7127, 0.7452, 2.846, 0.01]], "relaxed_in": "r²SCAN+rVV10"}, "bulk_crystal": {"cell": {"a": 7.232, "b": 7.983, "c": 10.089, "alpha": 102.55, "beta": 102.94, "gamma": 98.07}, "sites": [["N", "2i", 0.1031, 0.1475, 0.3536], ["N", "2i", 0.195, 0.4054, 0.2188], ["N", "2i", 0.332, 0.0484, 0.1804], ["H", "2i", -0.0154, 0.0634, 0.3561], ["H", "2i", 0.0501, 0.6545, 0.6088], ["H", "2i", 0.097, 0.4687, 0.1716], ["H", "2i", 0.1455, 0.3557, 0.5377], ["H", "2i", 0.2138, 0.8407, 0.2495], ["H", "2i", 0.2132, 0.5894, 0.4134], ["H", "2i", 0.2579, 0.0212, 0.4945], ["H", "2i", 0.3225, 0.4401, 0.1955], ["H", "2i", 0.3423, 0.9656, 0.0913], ["H", "2i", 0.3821, 0.4507, 0.4167], ["H", "2i", 0.3982, 0.1958, 0.4585], ["H", "2i", 0.4641, 0.919, 0.3301], ["H", "2i", 0.4489, 0.1493, 0.2131], ["Ni", "2i", 0.0779, 0.1382, 0.1443], ["V", "2i", 0.223, 0.2433, 0.8743], ["V", "2i", 0.3216, 0.6511, 0.8912], ["C", "2i", 0.0996, 0.3291, 0.4228], ["C", "2i", 0.2311, 0.4552, 0.3738], ["C", "2i", 0.2783, 0.0832, 0.411], ["C", "2i", 0.3271, 0.9588, 0.2927], ["O", "2i", 0.0709, 0.1196, 0.9367], ["O", "2i", 0.1884, 0.8024, 0.8815], ["O", "2i", 0.1744, 0.4607, 0.9093], ["O", "2i", 0.1841, 0.1617, 0.7069], ["O", "2i", 0.3937, 0.6015, 0.748], ["O", "2i", 0.4724, 0.2613, 0.9593]], "relaxed_in": "r²SCAN+rVV10", "starting_structure": "a measured one from the Crystallography Open Database"}}, "ground_state": {"method": "r²SCAN+rVV10", "program": "dft", "energy_above_hull_meV_per_atom": 78, "magnetic_order": "ferromagnetic", "kind_of_order_is_decided_in_this_method": false}, "notes_on_the_results": {"notes": ["The layer's gap comes out indirect, with its valence top at k = (0.5, −0.5) and its conduction bottom at a point near k = (0.3, −0.5), but by under 0.1 eV, too little for the method to settle.", "In HSE06, by the DFT code, at the same positions and without spin–orbit coupling, the layer's gap is 3.17 eV. The crystal's gap in HSE06 is 2.98 eV.", "The remaining notes are on the crystal's structure and ground state.", "The magnetic order is undecided, since the lowest states are too close to rank with confidence."]}, "run_times": {"this_property": ["r²SCAN+rVV10 single point, 10 runs (58 atoms, spin-polarised): from 23 s to 30 s (both of those: 36 k-points) on 16 vCPUs (AMD EPYC), summing to 4.4 min.", "r²SCAN+rVV10 relaxation in a fixed cell, 7 runs (58 atoms, spin-polarised): from 58 s (36 k-points, 7 steps) to 94 s (12 k-points, cell with vacuum, 12 steps) on 16 vCPUs (AMD EPYC), summing to 8.0 min.", "r²SCAN+rVV10 single point with band energies, 2 runs (58 atoms, 12 k-points, spin-polarised, cell with vacuum): 82 s (bands at 47 k-points) and 88 s (bands at 56 k-points) on 16 vCPUs (AMD EPYC).", "HSE06 single point with band energies, 2 runs (58 atoms, spin-polarised): 47 s (18 k-points, bands at 1 k-point) and 89 s (6 k-points, bands at 3 k-points, cell with vacuum) on 32 vCPUs (AMD EPYC).", "Together these used 5.3 vCPU-hours."]}}